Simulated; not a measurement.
{"formula": "Zn4(P2S6)3", "space_group": "C2/m", "property": "point defect", "of": {"defect": "F on S's site", "site": ["S", "8j", 0.0842, 0.3498, 0.3419]}, "method": {"name": "HSE06 supercell at one k-point, with the atoms held where r²SCAN+rVV10 left them after a search in PBEsol, and corrected for its size", "program": "VASP 6.6.1, with our DFT code for the band gap and the permittivities, and pydefect 0.10.1 for the correction", "known_error": "Twenty donors' levels were 0.13 eV from measured ones on average, but the eight deeper than 0.1 eV were 0.3 off and the worst 1.2."}, "notes": ["Only the nearest neighbours are listed, so longer bonds may be left out.", "The remaining notes are on the crystal's structure and ground state.", "The gap in r²SCAN+rVV10 is typically 20 to 30% too narrow, by our tests."], "caution": "Some of these results are doubtful; see the notes after them.", "structure": {"cell": {"a": 18.169, "b": 10.608, "c": 6.531, "beta": 95.74}, "sites": [["Zn", "8j", 0.1255, 0.1738, 0.1751], ["P", "4i", 0.0241, 0, 0.8495], ["P", "4i", 0.2805, 0, 0.1228], ["P", "4i", 0.3751, 0, 0.7923], ["S", "4i", 0.0733, 0, 0.3441], ["S", "4i", 0.2583, 0, 0.7954], ["S", "4i", 0.3966, 0, 0.119], ["S", "8j", 0.0804, 0.1621, 0.829], ["S", "8j", 0.0842, 0.3498, 0.3419], ["S", "8j", 0.2474, 0.3383, 0.7469]], "relaxed_in": "r²SCAN+rVV10", "starting_structure": "a measured one from the Crystallography Open Database"}, "values": {"host_band_gap_eV": 2.77, "stable_charges": [1, -1], "transition_levels": [{"charges": "+1/-1", "above_valence_band_eV": 1.87, "below_conduction_band_eV": 0.9}]}, "ground_state": {"method": "r²SCAN+rVV10", "program": "our DFT code", "energy_above_hull_meV_per_atom": 0, "magnetic_order": "none"}, "notes_on_the_results": {"notes": ["Charges from +1 to −1 were calculated, in a supercell of 56 atoms whose images lie 10.6 Å apart. There, at one mean-value k-point, away from Γ, VASP relaxed 13 defect structures with PBEsol, and then, with r²SCAN+rVV10, the best at each charge that the defect held. A relaxation stops, often at its first step in the second functional, once it is predicted to gain under 4 meV more in the first or 8 meV in the second, and that gain is counted. One that runs out of steps may have up to 50 meV left. The size correction (after Kumagai and Oba) uses a static permittivity of 4.8 to 7.5 by axis. Of three sites it is on the one that is lowest at a charge of +1, by 0.57 and 0.57 eV in PBEsol. Its other charges were started only there, and on another site its levels may differ. Of the six sites that S has, only three were calculated.", "VASP then ran HSE06 on three of the defect's structures and on the perfect cell, with the atoms held. Those are the states that were stable in r²SCAN or might become so, and the hybrid hasn't tested any other charge. The valence-band top is the perfect cell's highest level, moved by r²SCAN's step from its k-point to the true top, and the gap of 2.8 eV is HSE06's by our DFT code.", "As the Fermi level rises through the gap, the defect's charge goes from +1 to −1. (+1/−1) lies 1.87 eV above the valence-band top and 0.90 eV below the conduction-band bottom. It takes more than one electron at once (negative U), and there the charge 0 lies 0.48 eV higher.", "Counting from the valence-band top, the study from r²SCAN+rVV10's energies, in the same gap, has (+1/−1) at 1.75 eV.", "At a charge of +1, it has 1 P at 1.60 Å, where S had 1 P at 2.00 Å and 1 Zn at 2.32 Å (of which 1 Zn is now 2.71 Å away), and lies 0.8 Å off the site. At a charge of −1, it has 1 Zn at 1.85 Å, where S had 1 P at 2.00 Å and 1 Zn at 2.32 Å (of which 1 P is now 2.79 Å away), and lies 0.9 Å off the site.", "HSE06 often makes so wide a gap too narrow, by a few tenths of an eV or, in the widest, by over 2 eV, so levels may lie further from one edge or both than is given, and one just inside the true gap may be missed."]}, "run_times": {"this_property": ["Our DFT code, r²SCAN single point (28 atoms, 24 k-points): 19 s on 4 vCPUs (AMD EPYC).", "Our DFT code, r²SCAN single point (28 atoms, 64 k-points): 10 s on 16 vCPUs (AMD EPYC).", "Our DFT code, r²SCAN single point with band energies, 4 runs (28 atoms): from 8 s (24 k-points, bands at 11 k-points) to 14 s (24 k-points, bands at 47 k-points) on 16 vCPUs (AMD EPYC), summing to 44 s.", "Our DFT code, HSE06 single point with band energies (28 atoms, 30 k-points, bands at 2 k-points): 5.5 min on 32 vCPUs (AMD EPYC).", "Our DFT code, r²SCAN DFPT Γ-point phonons, permittivity and Born charges with their ground state (28 atoms, 30 k-points, further k-points of its own for the field's response): 2.6 min on 16 vCPUs (AMD EPYC).", "pydefect, finite-size charge corrections, 14 runs: 2 to 4 s each on 4 vCPUs (Intel Xeon), summing to 35 s.", "Its runs, timed or not, include those on the perfect crystal, and the semilocal search for the defect's structures."]}}